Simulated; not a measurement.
{"formula": "Ta5S8", "space_group": "P6_3/mmc", "property": "surface energy and work function", "of": {"face": "(1 0 -1 1)", "terminations": ["2 S, with 4 Ta at 0.25 Å beneath it as cut", "2 S, with Ta at 0.22 Å, 2 S at 0.44 Å, 2 S at 1.31 Å and 4 Ta at 1.55 Å beneath it as cut"]}, "method": {"name": "r²SCAN on a slab", "program": "dft", "known_error": "In our r²SCAN tests on four faces of Fe and Ni, work functions were 0.25 to 1.0 eV too low, and Fe's mean surface energy matched measurement; other magnets' are untested."}, "notes": ["The slab was started in the crystal's magnetic order, and no other was tried at the face.", "The surface stress is rough: in our test on one face of a metal, it went from 0.8 to 1.9 N/m with the mesh and the thickness.", "The moments are sizes, for each element's outermost atoms, however deep those lie. Each is within a sphere whose radius is about 0.4 of its atom's shortest bond, so a change in that bond at the face changes the value by that alone.", "The cut breaks 12.0 Ta–S (2.48 to 2.50 Å) and 9.8 Ta–Ta (3.15 to 3.42 Å) bonds per nm², for the two new faces together.", "The slab's two sides differ, so its energy and stress are their means, and any pair of numbers is in the order of the terminations.", "The slab is bare and stoichiometric. A learned potential (PET-OMat) chose its cut and starting positions, from which r²SCAN relaxed it, with its middle held. A reconstruction may have been missed, and no other thickness was tried.", "The values leave out spin–orbit coupling.", "The remaining notes are on the crystal's structure and ground state.", "The magnetic orders were compared without spin–orbit coupling, which is strong on Ta, and can change which is lowest.", "r²SCAN can give a metal moments that are too large, or that the real one lacks, and can choose the wrong order."], "caution": "The crystal's structure or ground state is in some doubt; see the notes after the results.", "values": {"mean_surface_energy_J_per_m2": 1.3, "work_function_eV": [4.06, 4.91], "mean_tensile_surface_stress_averaged_over_directions_N_per_m": 0.9, "outer_atoms_move_out_from_slab_middle_A": [{"S": 0.18}, {"S": -0.04}], "moment_within_spheres_of_topmost_atoms_μB": [{"Ta": 0.14}, {"Ta": 0.46}], "their_moment_within_spheres_in_the_crystal_μB": [{"Ta": 0.01}, {"Ta": 0.69}]}, "structure": {"cell": {"a": 6.633, "c": 12.581}, "sites": [["Ta", "2a", 0, 0, 0], ["Ta", "2b", 0, 0, 0.25], ["Ta", "6h", 0.4948, 0.9896, 0.25], ["S", "4f", "1/3", "2/3", 0.1233], ["S", "12k", 0.1671, 0.3342, 0.6247]], "relaxed_in": "r²SCAN", "starting_structure": "a guess, made by putting other elements into another crystal's structure, and relaxing or resizing it with learned potentials", "slab": {"atoms": 52, "thickness_A": 10.5, "surface_cell": {"a": 6.63, "b": 14.22, "gamma": 76.5}}}, "ground_state": {"method": "r²SCAN", "program": "dft", "energy_above_hull_meV_per_atom": 0, "magnetic_order": "ferromagnetic"}, "notes_on_the_results": {"notes": ["Another cut of this face gives 1.19 J/m², as the mean of its two sides.", "The remaining notes are on the crystal's structure and ground state.", "Only estimates put some other structures of this formula higher, so one may still be lower. They rest partly on a stored DFT result in the DFT code's r²SCAN+rVV10, shifted by a fit to the scale of the DFT code's r²SCAN, and partly on a structure that a learned potential relaxed, and DFT didn't."]}, "run_times": {"this_property": ["The learned potential PET-OMat, first guess at the structure, which DFT may not use (26 atoms): 12 s on 4 vCPUs (AMD EPYC).", "The learned potential PET-OMat, screening and relaxations of candidate slabs, 4 runs: from 48 s (at most 96 atoms, 1 face) to 5.2 min (at most 161 atoms, 9 faces) on 16 vCPUs (Intel Xeon), summing to 8.5 min.", "r²SCAN relaxation in a fixed cell, 6 runs (spin-polarised, cell with vacuum): from 37 s (26 atoms, 36 k-points, 5 steps) to 11 min (52 atoms, 18 k-points, 9 steps) on 16 vCPUs, summing to 26 min.", "r²SCAN single point, 9 runs (spin-polarised): from 53 s (26 atoms, 81 k-points, cell with vacuum) to 3.9 min (52 atoms, 270 k-points) on 16 vCPUs, summing to 23 min.", "Together these used 15 vCPU-hours.", "These runs were for 5 cuts of its faces together."]}}